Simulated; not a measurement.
{"formula": "AgAlSe2", "space_group": "I-42d", "property": "the band gap in LAK, TASK, mTASK or HLE17, semilocal stand-ins for a hybrid", "method": {"name": "a meta-GGA made for gaps, starting from the crystal as relaxed in r²SCAN", "program": "VASP 6.6.1", "settings": {"functional": "HLE17"}, "run_in": "HLE17", "in_general": "Each meta-GGA is self-consistent on the ground state's structure and magnetic order, without spin–orbit coupling. In our tests against measured gaps, mean errors for s–p semiconductors and wide-gap insulators were: TASK +0.1 and −0.5 eV, mTASK +0.4 and +0.5, LAK −0.2 and −2.4, HLE17 −0.3 and −1.7, and r²SCAN −0.6 and −2.5. All were low for oxides with empty d shells, and TASK averaged −0.7 in oxides and fluorides. VASP gives the levels, and our own scripts find the band edges. Any check in GPAW calls Libxc through a wrapper of our own for LAK and HLE17, and makes some of its PAW files afresh.", "caveats": ["HLE17's authors scaled its exchange and correlation empirically, partly to match semiconductors' measured band gaps, and this crystal may have been among those used."]}, "structure": {"cell": {"a": 6, "c": 10.939}, "sites": [["Ag", "4a", 0, 0, 0], ["Al", "4b", 0, 0, 0.5], ["Se", "8d", 0.2876, 0.25, 0.125]], "relaxed_in": "r²SCAN", "starting_structure": "a measured one from the Crystallography Open Database"}, "values": {"band_gap_in_HLE17_in_eV": 2.14, "excess_of_the_least_direct_gap_over_the_band_gap_in_HLE17_in_eV": 0}, "notes_on_the_results": {"notes": ["Band gap in HLE17, by VASP, on the structure that r²SCAN gave: 2.14 eV, direct, at Γ.", "Band gap in r²SCAN itself, by our DFT code in the ground state: 1.79 eV, direct, at Γ."]}, "run_times": {"this_calculation": ["VASP, HLE17 ground state and band-edge search (8 atoms, 75 k-points): 1.8 min on 16 vCPUs (Intel Xeon)."]}}